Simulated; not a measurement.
{"formula": "Na2SnGeCl6", "space_group": "R3", "property": "electric field gradients and quadrupole couplings", "method": {"name": "r²SCAN+rVV10", "program": "dft", "known_error": "In our tests on 74 crystals, 83 quadrupole couplings of various elements lay typically 10% from the measured ones, and within 25% four times in five, though small ones can be far off."}, "notes": ["The gradients are for atoms at rest. Vzz is the tensor's principal value of largest size. A coupling is the size of eQVzz/h, for the isotope's tabulated quadrupole moment Q (Stone, IAEA, INDC(NDS)-0833, 2021). A site's number counts its element's sites in the structure's order.", "Spin–orbit coupling is left out, which can move the gradients at and beside Sn. In our tests it moved some heavy elements' by next to nothing, and Bi's in Bi₂Se₃ by over half.", "The remaining notes are on the crystal's structure and ground state.", "The gap of a halide in r²SCAN+rVV10 is typically 25 to 35% too narrow, by our tests."], "values": {"sites": {"Na1": {"Vzz_1e21_V_per_m2": 0.22, "asymmetry": 0.0, "isotope": "23Na", "quadrupole_coupling_size_MHz": 0.555, "highest_NQR_line_MHz": 0.277}, "Na2": {"Vzz_1e21_V_per_m2": 0.46, "asymmetry": 0.0, "isotope": "23Na", "quadrupole_coupling_size_MHz": 1.17, "highest_NQR_line_MHz": 0.583}, "Sn": {"Vzz_1e21_V_per_m2": -13.5, "asymmetry": 0.0}, "Ge": {"Vzz_1e21_V_per_m2": -7.53, "asymmetry": 0.0, "isotope": "73Ge", "quadrupole_coupling_size_MHz": 35.7, "highest_NQR_line_MHz": 5.95}, "Cl1": {"Vzz_1e21_V_per_m2": 10.2, "asymmetry": 0.22, "Vzz_axis": "towards a neighbouring Sn", "isotope": "35Cl", "quadrupole_coupling_size_MHz": 20.2, "highest_NQR_line_MHz": 10.2}, "Cl2": {"Vzz_1e21_V_per_m2": 12.3, "asymmetry": 0.19, "Vzz_axis": "towards a neighbouring Ge", "isotope": "35Cl", "quadrupole_coupling_size_MHz": 24.4, "highest_NQR_line_MHz": 12.3}}}, "structure": {"cell": {"a": 7.209, "c": 18.879}, "sites": [["Na", "3a", 0, 0, 0], ["Na", "3a", 0, 0, 0.4902], ["Sn", "3a", 0, 0, 0.1873], ["Ge", "3a", 0, 0, 0.6745], ["Cl", "9b", 0.0216, 0.293, 0.1026], ["Cl", "9b", 0.0497, 0.7563, 0.6007]], "relaxed_in": "r²SCAN+rVV10", "starting_structure": "a calculated one from the Alexandria database"}, "ground_state": {"method": "r²SCAN+rVV10", "program": "dft", "energy_above_hull_meV_per_atom": 31, "magnetic_order": "none"}, "notes_on_the_results": {"notes": ["By Löwdin's projections, Cl1's p orbital along the axis of Vzz holds 1.70 electrons, and the two across it 1.93 each on average; Cl2's p orbital along the axis of Vzz holds 1.65 electrons, and the two across it 1.92 each on average. These counts move charge from anions to cations, so they compare only between sites with like neighbours, and to about 0.03 electron. In our tests such counts followed large changes of a gradient, but not always those of about 10%."]}, "run_times": {"this_property": ["r²SCAN+rVV10 single point with electric field gradients (10 atoms, 5×5×5 k-mesh): 46 s on 4 vCPUs (Intel Xeon).", "r²SCAN+rVV10 single point (10 atoms, 5×5×5 k-mesh): 48 s on 4 vCPUs (Intel Xeon).", "Together these used 6.3 vCPU-minutes."]}}